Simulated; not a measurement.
{"formula": "Ba2Hf3S8", "space_group": "C2/m", "property": "infrared spectrum", "method": {"name": "r²SCAN+rVV10, from the harmonic vibrations at Γ and the Born charges, with the response to a field in r²SCAN", "program": "dft", "known_error": "In our tests of r²SCAN on 200 measured infrared and Raman lines of 41 crystals, half of the frequencies were within 1.6% and nine in ten within 7%, soft ones worst, but no intensity was compared with a measurement."}, "notes": ["By symmetry, the optical modes are 10Ag + 8Bg, seen in Raman spectra alone; and 7Au + 11Bu, seen in infrared spectra alone.", "Only a few kinds of bond are examined in naming a mode's motion, so it may also stretch others.", "The lines are at their harmonic, transverse frequencies. Stability away from Γ wasn't calculated. Intensities are areas, averaged over directions and for a mole of the formula as it's written. A relative one has the largest as 100, and is null where symmetry forbids the line. Brackets give the direction of the field that is absorbed. Only the main shares of the kinetic energy are given.", "The values leave out spin–orbit coupling.", "The remaining notes are on the crystal's structure and ground state.", "The gap in r²SCAN+rVV10 is typically 20 to 30% too narrow, by our tests."], "values": {"infrared_active_lines": 18, "strongest_line_cm-1": 159, "its_intensity_km_per_mol": 2014, "total_intensity_km_per_mol": 7014, "highest_polar_longitudinal_frequency_cm-1": 357, "lines": [{"frequency_cm-1": 59, "symmetry": "Bg", "relative_intensity": null, "raman_active": true, "kinetic_energy": "Hf 72%, Ba 19%"}, {"frequency_cm-1": 60, "symmetry": "Au (∥ b)", "relative_intensity": 0, "raman_active": false, "kinetic_energy": "Ba 49%, Hf 42%"}, {"frequency_cm-1": 60, "symmetry": "Bu (⊥ b)", "relative_intensity": 0, "raman_active": false, "kinetic_energy": "Hf 71%, Ba 16%"}, {"frequency_cm-1": 74, "symmetry": "Bg", "relative_intensity": null, "raman_active": true, "kinetic_energy": "Hf 57%, Ba 36%"}, {"frequency_cm-1": 79, "symmetry": "Ag", "relative_intensity": null, "raman_active": true, "kinetic_energy": "Ba 87%"}, {"frequency_cm-1": 84, "symmetry": "Bu (⊥ b)", "relative_intensity": 3, "raman_active": false, "kinetic_energy": "Ba 49%, Hf 38%"}, {"frequency_cm-1": 91, "symmetry": "Ag", "relative_intensity": null, "raman_active": true, "kinetic_energy": "Ba 95%"}, {"frequency_cm-1": 97, "symmetry": "Au (∥ b)", "relative_intensity": 7, "raman_active": false, "kinetic_energy": "Hf 74%, Ba 16%"}, {"frequency_cm-1": 109, "symmetry": "Bu (⊥ b)", "relative_intensity": 11, "raman_active": false, "kinetic_energy": "Ba 42%, Hf 34%, S 24%"}, {"frequency_cm-1": 119, "symmetry": "Bg", "relative_intensity": null, "raman_active": true, "kinetic_energy": "Hf 56%, Ba 33%"}, {"frequency_cm-1": 121, "symmetry": "Ag", "relative_intensity": null, "raman_active": true, "kinetic_energy": "S 87%"}, {"frequency_cm-1": 122, "symmetry": "Bu (⊥ b)", "relative_intensity": 35, "raman_active": false, "kinetic_energy": "Hf 55%, S 40%"}, {"frequency_cm-1": 150, "symmetry": "Bg", "relative_intensity": null, "raman_active": true, "kinetic_energy": "S 87%"}, {"frequency_cm-1": 152, "symmetry": "Ag", "relative_intensity": null, "raman_active": true, "kinetic_energy": "Hf 78%"}, {"frequency_cm-1": 157, "symmetry": "Bu (⊥ b)", "relative_intensity": 12, "raman_active": false, "kinetic_energy": "S 40%, Hf 33%, Ba 27%"}, {"frequency_cm-1": 159, "symmetry": "Au (∥ b)", "relative_intensity": 100, "raman_active": false, "kinetic_energy": "S 77%, Hf 23%", "motion": "stretches Hf–S"}, {"frequency_cm-1": 172, "symmetry": "Au (∥ b)", "relative_intensity": 8, "raman_active": false, "kinetic_energy": "S 91%"}, {"frequency_cm-1": 176, "symmetry": "Bu (⊥ b)", "relative_intensity": 20, "raman_active": false, "kinetic_energy": "S 84%"}, {"frequency_cm-1": 197, "symmetry": "Bu (⊥ b)", "relative_intensity": 25, "raman_active": false, "kinetic_energy": "S 81%, Hf 18%", "motion": "stretches Hf–S"}, {"frequency_cm-1": 206, "symmetry": "Bg", "relative_intensity": null, "raman_active": true, "kinetic_energy": "S 99%", "motion": "stretches Hf–S"}, {"frequency_cm-1": 206, "symmetry": "Ag", "relative_intensity": null, "raman_active": true, "kinetic_energy": "S 94%"}, {"frequency_cm-1": 233, "symmetry": "Ag", "relative_intensity": null, "raman_active": true, "kinetic_energy": "S 98%", "motion": "stretches Hf–S"}, {"frequency_cm-1": 243, "symmetry": "Bg", "relative_intensity": null, "raman_active": true, "kinetic_energy": "S 95%", "motion": "stretches Hf–S"}, {"frequency_cm-1": 247, "symmetry": "Au (∥ b)", "relative_intensity": 12, "raman_active": false, "kinetic_energy": "S 98%", "motion": "stretches Hf–S"}, {"frequency_cm-1": 252, "symmetry": "Bu (⊥ b)", "relative_intensity": 53, "raman_active": false, "kinetic_energy": "S 89%", "motion": "stretches Hf–S"}, {"frequency_cm-1": 260, "symmetry": "Bg", "relative_intensity": null, "raman_active": true, "kinetic_energy": "S 94%", "motion": "stretches Hf–S"}, {"frequency_cm-1": 286, "symmetry": "Bu (⊥ b)", "relative_intensity": 16, "raman_active": false, "kinetic_energy": "S 89%", "motion": "stretches Hf–S"}, {"frequency_cm-1": 290, "symmetry": "Au (∥ b)", "relative_intensity": 9, "raman_active": false, "kinetic_energy": "S 92%", "motion": "stretches Hf–S"}, {"frequency_cm-1": 296, "symmetry": "Ag", "relative_intensity": null, "raman_active": true, "kinetic_energy": "S 97%", "motion": "stretches Hf–S"}, {"frequency_cm-1": 302, "symmetry": "Bg", "relative_intensity": null, "raman_active": true, "kinetic_energy": "S 98%", "motion": "stretches Hf–S"}, {"frequency_cm-1": 303, "symmetry": "Ag", "relative_intensity": null, "raman_active": true, "kinetic_energy": "S 98%", "motion": "stretches Hf–S"}, {"frequency_cm-1": 309, "symmetry": "Bu (⊥ b)", "relative_intensity": 27, "raman_active": false, "kinetic_energy": "S 85%", "motion": "stretches Hf–S"}, {"frequency_cm-1": 325, "symmetry": "Bu (⊥ b)", "relative_intensity": 8, "raman_active": false, "kinetic_energy": "S 96%", "motion": "stretches Hf–S"}, {"frequency_cm-1": 326, "symmetry": "Au (∥ b)", "relative_intensity": 3, "raman_active": false, "kinetic_energy": "S 98%", "motion": "stretches Hf–S"}, {"frequency_cm-1": 349, "symmetry": "Ag", "relative_intensity": null, "raman_active": true, "kinetic_energy": "S 99%", "motion": "stretches Hf–S"}, {"frequency_cm-1": 360, "symmetry": "Ag", "relative_intensity": null, "raman_active": true, "kinetic_energy": "S 100%", "motion": "stretches Hf–S"}]}, "structure": {"cell": {"a": 14.876, "b": 7.57, "c": 6.53, "beta": 108.08}, "sites": [["Ba", "4i", 0.2631, 0, 0.8274], ["Hf", "2a", 0, 0, 0], ["Hf", "4h", 0, 0.2617, 0.5], ["S", "4i", 0.0983, 0, 0.3969], ["S", "4i", 0.3909, 0, 0.5355], ["S", "8j", 0.0987, 0.2317, 0.8921]], "relaxed_in": "r²SCAN+rVV10", "starting_structure": "a calculated one from the Alexandria database"}, "ground_state": {"method": "r²SCAN+rVV10", "program": "dft", "energy_above_hull_meV_per_atom": 54, "magnetic_order": "none"}, "notes_on_the_results": {"notes": ["The Born charges, as means over directions and each element's atoms, are 2.88 for Ba, 4.83 for Hf and −2.53 for S. A line's dipole needn't follow from the mean Born charges, since their principal values run from 2.21 to 4.19 for Ba, from 2.40 to 8.13 for Hf and from −3.97 to −1.02 for S."]}, "run_times": {"this_property": ["r²SCAN+rVV10 finite-difference Γ-point phonons with their ground state (13 atoms, 48 k-points): 3.3 min on 16 vCPUs (AMD EPYC).", "r²SCAN DFPT permittivity and Born charges with their ground state (13 atoms, 48 k-points, further k-points of its own for the field's response): 44 s on 16 vCPUs (AMD EPYC).", "Together these used 65 vCPU-minutes."]}}